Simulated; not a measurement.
{"formula": "Rb3CuCl5", "space_group": "Ibam", "property": "relaxed structure and formation energy", "method": {"name": "r²SCAN+rVV10", "program": "dft"}, "notes": ["A learned potential took the relaxation's first steps, and DFT finished it. No distortion of lower symmetry was looked for, except any that an order of spins or orbitals brings, so the crystal may be unstable against one.", "The hull is built from a list of measured and predicted phases of these elements, in the same method. Most of those were relaxed by a learned potential and then loosely by DFT, which in a few left the potential's cell as it was.", "In our tests the cohesive energies of 22 transition metals missed by 0.4 eV per atom on average, and a compound carries its elements' errors in proportion.", "A label such as Rb1 counts that element's sites, in the structure's order.", "The formation energy is relative to bcc Rb, fcc Cu and Cl₂ molecules.", "Without a U, the gap in r²SCAN+rVV10 of a compound with moments on an open d shell can be several times too narrow.", "r²SCAN+rVV10 can choose the wrong magnetic order, or give one to a crystal that really has none."], "caution": "Some of these results are doubtful; see the notes after them.", "structure": {"cell": {"a": 8.484, "b": 8.733, "c": 14.273}, "sites": [["Rb", "4a", 0, 0, 0.25], ["Rb", "8j", 0.1649, 0.3407, 0], ["Cu", "4b", 0.5, 0, 0.25], ["Cl", "4c", 0, 0, 0], ["Cl", "16k", 0.1254, 0.3432, 0.3484]], "relaxed_in": "r²SCAN+rVV10", "before_relaxation": {"source": "a calculated one from the Alexandria database", "space_group": "I4/mcm", "cell": {"a": 8.919, "c": 14.524}, "sites": [["Rb", "4a", 0, 0, 0.25], ["Rb", "8h", 0.1651, 0.6651, 0], ["Cu", "4b", 0, 0.5, 0.25], ["Cl", "4c", 0, 0, 0], ["Cl", "16l", 0.1381, 0.6381, 0.3493]]}}, "values": {"formation_energy_eV_per_atom": -1.8, "energy_above_hull_meV_per_atom": 23, "cohesive_energy_eV_per_atom": 3.26, "band_gap_eV": 0.66, "gap_is_direct": false, "least_direct_gap_eV": 0.69, "density_g_per_cm3": 3.12, "volume_Å3_per_atom": 29.37, "magnetic_order": "ferromagnetic", "kind_of_order_is_decided_in_this_method": false, "net_moment_μB_per_formula_unit": 1.0, "dimensions_of_bonding": 3, "is_polar": false, "nearest_neighbours_Å": {"Cu–Cl": 2.23, "Rb–Cl": 3.16}, "neighbours": {"Rb1": "10 Cl (4 at 3.48, 2 at 3.57 and 4 at 3.74 Å)", "Rb2": "8 Cl at 3.16 to 3.52 Å", "Cu": "4 Cl at 2.23 Å [CuCl₄ tetrahedron, angles 102 to 123°]", "Cl1": "6 Rb (2 at 3.16, 2 at 3.29 and 2 at 3.57 Å)", "Cl2": "1 Cu at 2.23 Å and 5 Rb at 3.23 to 3.74 Å"}, "shortest_distances_of_other_pairs_Å": {"Rb–Rb": 3.95}, "lowest_mixture_of_other_formulas": [{"formula": "Rb2CuCl4", "space_group": "Cmce", "share_of_atoms": 0.778, "formation_energy_eV_per_atom": -1.693, "structure_is_from": "the Materials Project"}, {"formula": "RbCl", "space_group": "Pm-3m", "share_of_atoms": 0.222, "formation_energy_eV_per_atom": -2.282, "structure_is_from": "the Materials Project"}], "energy_above_that_mixture_meV_per_atom": 23}, "notes_on_the_results": {"notes": ["The lowest orders that were compared lie within 1 meV per magnetic atom of each other, so in this method the crystal would order only below about 10 K, if at all, unless other pairs of spins couple more strongly.", "The crystal's relaxation began in space group I4/mcm with 18 atoms in the primitive cell, and didn't keep that symmetry.", "The RbCl in the mixture lies 5 meV per atom below its usual form, which is in space group Fm-3m (COD 9009736).", "Another structure of this formula, one from Alexandria in space group I4/mcm, lies 9 meV per atom above the crystal.", "The magnetic order is undecided, since the lowest states are too close to rank with confidence.", "The gap depends on the order: in r²SCAN+rVV10 and on the same k-points, another state, with opposed spins and no net moment, has a gap that is 0.06 eV wider.", "The starting structure's symmetry leaves electrons in a partly filled degenerate level, so strains that split it were tried too, and led to this state.", "The band gap is indirect, from Γ to a point near k = (0.5, 0, 0). Both edges of the gap belong to the minority spin. The least direct gap within one spin lies at a point near k = (0.39, 0, 0). Here k is in the reciprocal axes of the conventional cell."], "on_the_method": {"known_error": "On compounds with a large volume per atom in our tests, it missed measured formation enthalpies by 0.06 eV per atom and volumes by 1.7% on average. Its competing phases and elements may have used any of our builds. Put on one zero, their energies agreed within 0.13 meV per atom in nine of ten, but about one magnetic run in fifty ended in another state."}}, "run_times": {"relaxation_and_ground_state": ["The learned potential PET-MAD, first guess at the structure, which DFT may not use (18 atoms): 14 s on 4 vCPUs (Intel Xeon).", "r²SCAN+rVV10 single point, 4 runs (18 atoms, spin-polarised): from 48 s (3×3×3 k-mesh, light settings) to 3.8 min (32 k-points, light settings) on 4 vCPUs (Intel Xeon), summing to 7.1 min.", "r²SCAN+rVV10 single point, 4 runs (spin-polarised): from 11 s (18 atoms, 4×4×4 k-mesh, light settings) to 67 s (18 atoms, 200 k-points) on 16 vCPUs, summing to 2.1 min.", "r²SCAN+rVV10 relaxation (18 atoms, 75 k-points, spin-polarised, 7 steps): 96 s on 16 vCPUs (AMD EPYC).", "r²SCAN+rVV10 single point, 5 runs (18 atoms, light settings): from 11 s (32 k-points) to 44 s (3×3×3 k-mesh, spin-polarised) on 4 vCPUs (Intel Xeon), summing to 2.2 min.", "r²SCAN+rVV10 single point, 10 runs (spin-polarised): from 7 s (18 atoms, 32 k-points, light settings) to 29 s (18 atoms, 72 k-points) on 16 vCPUs, summing to 2.9 min.", "r²SCAN+rVV10 relaxation, 2 runs (spin-polarised): 17 s (36 atoms, 16 k-points, 4 steps) and 29 s (18 atoms, 32 k-points, 8 steps) on 16 vCPUs.", "r²SCAN+rVV10 single point with band energies, 2 runs (18 atoms, 72 k-points, spin-polarised): 38 s (bands at 66 k-points) and 40 s (bands at 20 k-points) on 16 vCPUs (Intel Xeon).", "Together these used 2.9 vCPU-hours."]}}